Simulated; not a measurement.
{"formula": "MnSbSe4", "space_group": "C2/m", "property": "lattice thermal conductivity", "of": {"temperature_K": 300}, "method": {"name": "the phonons' Boltzmann equation with three-phonon, four-phonon and isotope scattering but none by electrons or spins, and wave-like tunnelling between branches, on forces from r²SCAN+rVV10", "program": "The DFT code, phono3py 4.13 and FourPhonon 1.3, with our own scripts for the force constants", "known_error": "In our test on six metals, against the lattice's part in published calculations that have the electrons' scattering, three came within 15% and three were about 2 to 4 times too high, and four carbides and nitrides that we checked for their high values were 4 to 9 times too high."}, "notes": ["The crystal is taken as perfectly ordered, and any mixing of its elements on one kind of site, as in a solid solution, would usually lower the conductivity, and greatly if their masses differ widely.", "The conductivity is a mean over directions, for the perfect lattice as it is at 0 K, whether or not that survives to this temperature.", "The force constants were fitted to the forces in 118 randomly displaced supercells, without the long-range forces of Born charges, which need a gap.", "Across weak bonds the value is the least sure: in three layered crystals, other random supercells moved it by 11 to 24%, and the ratio of the best direction to the worst by up to 37%.", "The forces are those of the antiferromagnetic state that was calculated, at 0 K. Heat that the spins carry is left out, and so is their scattering of phonons. That scattering would lower the lattice's part, above all where the spins are disordered.", "The strongest bonds set the cubic forces' share, which says little of a loosely held atom.", "The carriers' medians are weighted by the heat that each mode carries, and that of the free path needn't be the product of the other two. These medians follow whichever modes still carry the heat, so more scattering can raise them.", "The carriers' speed along a direction is only its part that way, and the figures that name no direction are of the mean.", "Branches are counted from the lowest at each wavevector.", "The phonons' mesh has 2,090 wavevectors, and a listed mode's share of the heat is that of all its equivalent wavevectors together. The modes nearest Γ also stand for the longer waves that the mesh misses, so their shares, and those of the lowest frequencies, depend on the mesh.", "Tunnelling between branches is in the conductivity, and is left out of the shares of the heat and of the medians.", "The grains' walls are taken to scatter every phonon. The values by axis within one grain include tunnelling.", "An element's sites are numbered in the order in which the structure lists them.", "The heat capacity and the diffusivity too are the vibrations' alone.", "The supercells' electrons are smeared by 0.2 eV, which weakens any anomaly that comes from the Fermi surface.", "Wavevectors q are in the reciprocal axes of the conventional cell.", "The values leave out spin–orbit coupling.", "The remaining notes are on the crystal's structure and ground state.", "Without a U, r²SCAN+rVV10 can turn an insulating sulfide or selenide with moments into a metal, as r²SCAN did GaV₄S₈ in our tests, though most such metals had no gap in HSE06 either.", "r²SCAN+rVV10 can give a metal moments that are too large, or that the real one lacks, and can choose the wrong order."], "caution": "Some of these results are doubtful; see the notes after them.", "structure": {"cell": {"a": 12.089, "b": 3.7, "c": 6.517, "beta": 99.99}, "sites": [["Mn", "2a", 0, 0, 0], ["Sb", "2d", 0, 0.5, 0.5], ["Se", "4i", 0.129, 0, 0.3413], ["Se", "4i", 0.3804, 0, 0.1043]], "relaxed_in": "r²SCAN+rVV10", "starting_structure": "a calculated one from the Alexandria database"}, "values": {"conductivity_W_per_m_K": 7.2, "conductivity_by_axis_W_per_m_K": {"a": 1.5, "b": 11, "c": 8.9}, "principal_conductivities_W_per_m_K": [1.3, 8.9, 11], "isotopically_pure_conductivity_W_per_m_K": 7.3, "conductivity_in_100_nm_grains_W_per_m_K": 4.5, "conductivity_by_axis_within_one_100_nm_grain_W_per_m_K": {"a": 0.76, "b": 7.4, "c": 5.6}, "frequency_below_which_heat_is_carried_in_100_nm_grains_cm-1": {"50%": 62, "90%": 113}, "percent_of_heat_by_the_lowest_three_branches_in_100_nm_grains": 64, "lattice_thermal_diffusivity_mm2_per_s": 4.3, "isochoric_heat_capacity_MJ_per_m3_K": 1.65, "heat_carriers": {"median_free_path_nm": 44, "median_speed_km_per_s": 2.2, "median_lifetime_ps": 17, "percent_of_heat_capacity_that_carries_half_the_heat": 2.5}, "heat_carriers_along_the_best_direction": {"median_speed_km_per_s": 1.8, "median_lifetime_ps": 16, "percent_of_heat_capacity_that_carries_half_the_heat": 2.0}, "heat_carriers_along_the_worst_direction": {"median_speed_km_per_s": 1.2, "median_lifetime_ps": 61, "percent_of_heat_capacity_that_carries_half_the_heat": 0.13}, "frequency_below_which_heat_is_carried_cm-1": {"50%": 48, "90%": 98}, "percent_of_heat_by_frequency_cm-1": {"0 to 20": 11, "20 to 40": 28, "40 to 60": 21, "60 to 80": 18, "80 to 100": 12, "100 to 120": 4, "120 to 140": 1, "over 140": 4}, "percent_of_heat_by_branch": {"1": 14, "2": 27, "3": 33, "4": 11, "5": 8, "6": 2, "7 to 18": 5}, "modes_that_carry_the_most_heat": [{"branch": 3, "at": "q = (1/5, 1/19, 0)", "equivalent_wavevectors": 4, "frequency_cm-1": 22, "speed_km_per_s": 3.9, "lifetime_ps": 91, "percent_of_heat": 1.9}, {"branch": 3, "at": "q = (0, 0, 1/11)", "equivalent_wavevectors": 2, "frequency_cm-1": 20, "speed_km_per_s": 4.2, "lifetime_ps": 140, "percent_of_heat": 1.8}, {"branch": 3, "at": "q = (0, 1/19, 0)", "equivalent_wavevectors": 2, "frequency_cm-1": 21, "speed_km_per_s": 4.3, "lifetime_ps": 120, "percent_of_heat": 1.6}, {"branch": 3, "at": "q = (0, 1/19, 1/11)", "equivalent_wavevectors": 4, "frequency_cm-1": 29, "speed_km_per_s": 4.2, "lifetime_ps": 62, "percent_of_heat": 1.4}, {"branch": 3, "at": "q = (1/5, 1/19, −1/11)", "equivalent_wavevectors": 4, "frequency_cm-1": 29, "speed_km_per_s": 4.0, "lifetime_ps": 52, "percent_of_heat": 1.1}, {"branch": 3, "at": "q = (1/5, 1/19, 1/11)", "equivalent_wavevectors": 4, "frequency_cm-1": 31, "speed_km_per_s": 3.9, "lifetime_ps": 60, "percent_of_heat": 1.0}, {"branch": 3, "at": "q = (1/5, 0, −1/11)", "equivalent_wavevectors": 2, "frequency_cm-1": 22, "speed_km_per_s": 3.9, "lifetime_ps": 86, "percent_of_heat": 1.0}, {"branch": 3, "at": "q = (1/5, 0, 0)", "equivalent_wavevectors": 2, "frequency_cm-1": 13, "speed_km_per_s": 2.3, "lifetime_ps": 210, "percent_of_heat": 1.0}], "heat_capacity_weighted_anharmonic_linewidth_percent_of_frequency": 1.0, "cubic_forces_at_classical_thermal_displacements_percent_of_harmonic": 20, "four_phonon_percent_of_heat_carrying_phonons_scattering": 6, "tunnelling_percent_of_conductivity": 1}, "ground_state": {"method": "r²SCAN+rVV10", "program": "dft", "energy_above_hull_meV_per_atom": 39, "magnetic_order": "antiferromagnetic", "kind_of_order_is_decided_in_this_method": false}, "notes_on_the_results": {"notes": ["Its phonons live so long that scattering by electrons, which is left out, may well dominate. So the conductivity may be several times too high, and fall too fast with temperature.", "The direction of the lowest principal value lies along the normal to b and c.", "In r²SCAN+rVV10 the crystal has no gap, or one of under 0.1 eV. Heat that electrons carry, which is most of a good metal's, is left out, and so is their scattering of phonons. In our test, InAs, InSb and black phosphorus, whose calculated gaps are under 0.1 eV, came within 13% of their measured conductivities. Cu, TiC and θ-TaN came within 15% of the lattice's part in published calculations that have that scattering, but W was 4 times as high. Al was about 2 to 3.5 times as high as published even without it. TiN, HfN, TaC and NbC, which were checked for their high values, were 4 to 9 times as high as published lattice parts.", "The conductivity would be 7% higher without four-phonon scattering, and 7% lower in the relaxation-time approximation.", "Our own correction for the longest sound waves, which phono3py's mesh samples poorly, gives 7% of the conductivity.", "By the fitted force constants, the lowest optical mode at Γ is 79 cm⁻¹, moving the atoms mostly along b, with 60% of its kinetic energy on Se (46% on Se2 and 14% on Se1) and 30% on Sb; and the lowest mode of the waves that double the cell, at the zone-boundary point q = (1, 0, 0), is 21 cm⁻¹, moving the atoms mostly along b, with 63% of its kinetic energy on Se (33% on Se1 and 30% on Se2), 26% on Sb and 11% on Mn. Under 40 cm⁻¹ the fit can be off by tens of cm⁻¹, and can hide a weak instability. A mode can be low because its atoms are heavy, so these shares needn't show which atom is held most loosely.", "A separate calculation of its harmonic spectrum, by frozen waves, found no imaginary mode at its own wavevectors.", "The remaining notes are on the crystal's structure and ground state.", "The magnetic order is undecided, since the lowest states are too close to rank with confidence."]}, "run_times": {"this_property": ["Drawing of randomly displaced supercells: 1 s on 4 vCPUs (AMD EPYC).", "r²SCAN+rVV10 single point, 122 runs (spin-polarised): from 41 s (48 atoms, 16 k-points) to 2.5 min (60 atoms, 36 k-points) on 16 vCPUs, summing to 2.5 h.", "phono3py and FourPhonon, phonon Boltzmann transport with three-phonon scattering and randomly sampled four-phonon processes, after a fit of force constants to given forces (6 atoms, 2,090 three-phonon q-points): 5.7 min on 16 vCPUs (AMD EPYC).", "Together these used 41 vCPU-hours."]}}